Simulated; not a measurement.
{"formula": "CaPtZn", "space_group": "P-62m", "property": "orbital make-up of the electronic states", "method": {"name": "r²SCAN, with Löwdin's projections of the states", "program": "our DFT code", "known_error": "In our tests on 61 crystals, our DFT code and VASP agreed within 0.05 eV on a centre and 1 point on a share nine times in ten, but another choice of orbitals often changes a share by 10 to 60% of itself, and typically moves a centre by 0.1 eV, or by 0.3 for an early metal's d and 0.7 for a metal's p."}, "notes": ["Our DFT code projects the states on free atoms' orbitals, made orthogonal by Löwdin's method, and our own script averages over energy, so counts and shares are approximate.", "A shell's centre is the mean energy of the middle 80% of its filled states, over all its element's atoms, and its marks are the means around their 10% and 90% points. Its count includes its share of the bonds, so a formally empty shell has one too.", "In our tests against measurement (in arXiv:1505.05245 and arXiv:2007.11150), r²SCAN put the d states of Zn and Cd 1.6 to 3.2 eV too high.", "Energies are from the Fermi level, and states are counted down to −12 eV, or −17 for Zn 3d. A shell may have gaps between its marks, so its centre is a mean and needn't be a level. Weight in a distant band can pull a mark far out, and the centre too.", "Densities of states are of both spins, and are converged to about 5%, except beside narrow peaks and in dips. Those at the Fermi level are averaged over about 0.1 eV, so beside a steep edge they take in its tail.", "The empty d shell of Ca is projected on for the shares, and not for the counts.", "The d shell of Ca is wide enough to take in part of the neighbours' states, so its weight at the Fermi level can be too high.", "These states are calculated without spin–orbit coupling, which would split Pt 5d."], "caution": "Some of these results are doubtful; see the notes after them.", "structure": {"cell": {"a": 7.038, "c": 4.105}, "sites": [["Ca", "3f", 0.4144, 0, 0], ["Pt", "1a", 0, 0, 0], ["Pt", "2d", "1/3", "2/3", 0.5], ["Zn", "3g", 0.759, 0, 0.5]], "relaxed_in": "r²SCAN", "starting_structure": "a calculated one from the Open Quantum Materials Database"}, "values": {"filled_shells": {"Pt 5d": {"electrons_per_atom": 9.5, "centre_eV": -3.13, "lower_mark_eV": -4.2, "upper_mark_eV": -2.4}, "Zn 3d": {"electrons_per_atom": 10.0, "centre_eV": -7.27, "lower_mark_eV": -7.5, "upper_mark_eV": -7.1}}, "states_at_the_fermi_level_per_eV_per_atom": 0.28, "mean_states_per_eV_per_atom_in_ranges_from_the_fermi_level": {"−1.5 to 0 eV": 0.3, "−0.3 to 0 eV": 0.24, "0 to 0.3 eV": 0.33, "0 to 1.5 eV": 0.49}, "shares_at_the_fermi_level_percent": {"Ca 3d": 24, "Pt 5d": 14, "Zn 3d": 1, "the rest": 61}, "states_at_the_fermi_level_per_eV_per_atom_of_its_element": {"Ca 3d": 0.2, "Pt 5d": 0.11, "Zn 3d": 0.005}}, "ground_state": {"method": "r²SCAN", "program": "our DFT code", "energy_above_hull_meV_per_atom": 40, "magnetic_order": "none"}, "notes_on_the_results": {"notes": ["Within 1.5 eV of the Fermi level the density of states, per eV and atom and averaged over about 0.1 eV, is highest (0.73) at +1.05 eV. Within 1.5 eV of the Fermi level it is lowest (0.20) at −1.45 eV.", "The rest of the states lies in shells that aren't named, such as most elements' outer s, or in no orbital, as between the atoms. At the Fermi level it is so large that the named shells are a poor description. Most metals' empty p shells aren't projected on, so their neighbours' counts and shares take in part of that weight.", "The remaining notes are on the crystal's structure and ground state.", "The crystal lies 40 meV per atom above another structure of this formula, one built by analogy with a form of CaPdZn, in space group Pnma."]}, "run_times": {"this_property": ["Our DFT code, r²SCAN single point with density of states, 2 runs (9 atoms, 324 k-points, 1,936-point k-mesh for the density of states): 12 to 20 s each on 16 vCPUs (AMD EPYC).", "Of these, the runs added for the analysis of the shells (methods run: r²SCAN) used 3.2 vCPU-minutes.", "Of these, the runs added for the analysis of the Fermi level (methods run: r²SCAN) used 5.3 vCPU-minutes.", "A calculation may also rest on runs that weren't added for it."]}}